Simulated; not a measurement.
{"formula": "Cs4(HSeO4)2(H3AsO4)(SeO4)", "space_group": "P2_1", "property": "refractive index and optical absorption", "method": {"name": "r²SCAN by independent particles, moved to HSE06's gap, without excitons, local fields, phonons or spin–orbit coupling", "program": "dft", "known_error": "In our tests on 54 crystals with direct gaps over 1.2 eV, it missed the refractive index measured below the gap by 3% on average, while Abbe numbers were about a quarter too high, and absorption near the edge was often only half the measured."}, "notes": ["The remaining notes are on the crystal's structure and ground state.", "The gap in r²SCAN is typically 20 to 30% too narrow, by our tests."], "caution": "The crystal's structure or ground state is in some doubt; see the notes after the results.", "values": {"refractive_index_at_long_wavelengths": 1.6, "electronic_permittivity": 2.56, "refractive_index_at_589_nm": 1.61, "refractive_index_at_589_nm_by_polarisation": {"at 27° from a": 1.6, "along b": 1.62, "at 21° from c": 1.63}, "birefringence_at_long_wavelengths": 0.031, "birefringence_at_589_nm": 0.033, "abbe_number": 59, "onset_of_direct_absorption_at_1_per_μm_eV": 6.75, "onset_above_band_gap_eV": 0.9, "onset_of_direct_absorption_at_10_per_μm_eV": 7.24, "direct_absorption_at_589_nm_per_μm": 0, "efficiency_of_an_ideal_solar_cell_0.5_μm_thick_by_direct_absorption_percent": 0.0}, "structure": {"cell": {"a": 5.938, "b": 13.9, "c": 11.968, "beta": 96.19}, "sites": [["Cs", "2a", 0.2058, 0, 0.4074], ["Cs", "2a", 0.2231, 0.2565, 0.1364], ["Cs", "2a", 0.2835, 0.0174, 0.8626], ["Cs", "2a", 0.2924, 0.2786, 0.5841], ["H", "2a", 0.1297, 0.6782, 0.3231], ["H", "2a", 0.1096, 0.9192, 0.0887], ["H", "2a", 0.2301, 0.6428, 0.0203], ["H", "2a", 0.3678, 0.6028, 0.6838], ["H", "2a", 0.404, 0.3257, 0.8924], ["As", "2a", 0.2533, 0.7696, 0.1426], ["Se", "2a", 0.2251, 0.7544, 0.6487], ["Se", "2a", 0.2468, 0.5099, 0.8683], ["Se", "2a", 0.2723, 0.5262, 0.3579], ["O", "2a", 0.0207, 0.2014, 0.3574], ["O", "2a", 0.0324, 0.0153, 0.1331], ["O", "2a", 0.0666, 0.6174, 0.3537], ["O", "2a", 0.1431, 0.6648, 0.0853], ["O", "2a", 0.184, 0.7831, 0.2708], ["O", "2a", 0.1574, 0.858, 0.0499], ["O", "2a", 0.2063, 0.4606, 0.2468], ["O", "2a", 0.2448, 0.4719, 0.4755], ["O", "2a", 0.2858, 0.8133, 0.7653], ["O", "2a", 0.2643, 0.8146, 0.5365], ["O", "2a", 0.3411, 0.4182, 0.9475], ["O", "2a", 0.3152, 0.4974, 0.7394], ["O", "2a", 0.3593, 0.6097, 0.9243], ["O", "2a", 0.4279, 0.6622, 0.6493], ["O", "2a", 0.4589, 0.2612, 0.8641], ["O", "2a", 0.4851, 0.0808, 0.6441]], "relaxed_in": "r²SCAN", "starting_structure": "a calculated one from the Materials Project"}, "ground_state": {"method": "r²SCAN", "program": "dft", "energy_above_hull_meV_per_atom": 0, "magnetic_order": "none"}, "notes_on_the_results": {"notes": ["Every transition is moved up by 1.26 eV, which makes the least direct gap 5.85 eV, as in HSE06. That is also its band gap.", "The transition across r²SCAN's least direct gap, at Γ, is forbidden or nearly so: its Kane energy 2|p|²/m is under 0.01 eV. The first transition at that point whose mean Kane energy is 1 eV or more lies 1.00 eV higher.", "Direct absorption that is under 1 per μm, but can still matter in a thick piece, begins at the least direct gap of 5.85 eV.", "Some polarisation reaches 1 per μm at 6.60 eV, and at 6.86 eV all of them do, a spread of 0.26 eV. The first polarisation lies along b and the last at 4° from a, 90° apart.", "Up to 13 eV, the mean ε₂, smoothed by 0.1 eV, has peaks of 2.4 at 8.2 eV, 2.5 at 10.5 eV and 2.2 at 11.5 eV.", "The onsets share the error of HSE06's gap. In our tests on crystals other than halides to which it gave 4 to 6 eV, HSE06 missed 14 measured band gaps by 0.4 eV on average, nearly always too narrow, and 28 edges of absorption by as much, either way.", "The remaining notes are on the crystal's structure and ground state.", "The crystal's relaxation moved far from the starting structure."]}, "run_times": {"this_property": ["HSE06 single point with band energies (58 atoms, 6 k-points, bands at 6 k-points): 57 s on 32 vCPUs (AMD EPYC).", "r²SCAN single point with independent-particle optics (58 atoms, 20 k-points, 397 bands, k·p interpolation between the k-points): 85 s on 16 vCPUs (AMD EPYC).", "r²SCAN single point with independent-particle optics (58 atoms, 20 k-points, 1 k-point for the optics, 119 empty bands): 53 s on 16 vCPUs (AMD EPYC).", "Together these used 67 vCPU-minutes."]}}